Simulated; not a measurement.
{"formula": "MgZnTe2", "space_group": "P-4m2", "property": "point defect", "of": {"defect": "interstitial Mg"}, "method": {"name": "HSE06 supercell at one k-point, with the atoms held where r²SCAN+rVV10 left them after a search in PBEsol, and corrected for its size", "program": "VASP 6.6.1, with our DFT code for the band gap and the permittivities, and pydefect 0.10.1 for the correction"}, "notes": ["Charges from +2 to −2 were calculated, in a supercell of 48 atoms whose images lie 11.7 Å apart. There, at one mean-value k-point, away from Γ, VASP relaxed ten defect structures with PBEsol, and then, with r²SCAN+rVV10, the best at each charge that the defect held. A relaxation stops, often at its first step in the second functional, once it is predicted to gain under 4 meV more in the first or 8 meV in the second, and that gain is counted. One that runs out of steps may have up to 50 meV left. The size correction (after Kumagai and Oba) uses a static permittivity of 8.6 to 8.8 by axis.", "The study in r²SCAN has these doubts. A charge more negative than 0 would be unusual for this defect, and isn't counted. Its last electrons may be trapped on the host's atoms beside it. Whether a charge more negative than 0 is stable isn't known, since that turns on an energy that this method can't give. The hybrid ran only on its structures, so a level beside a charge of −2 isn't settled here either.", "Only its likeliest places were calculated, so a lower one may have been missed. Only the nearest neighbours are listed, so longer bonds may be left out.", "The remaining notes are on the crystal's structure and ground state.", "The gap in r²SCAN+rVV10 is typically 20 to 30% too narrow, by our tests.", "With spin–orbit coupling a gap in r²SCAN+rVV10 is usually too narrow, so it needn't be nearer the real one than the gap without."], "caution": "Some of these results are doubtful; see the notes after them.", "values": {"host_band_gap_eV": 2.54, "stable_charges": [2, 1, 0], "further_charges_may_be_stable": true, "transition_levels": [{"charges": "+2/+1", "above_valence_band_eV": null, "below_conduction_band_eV": null}, {"charges": "+1/0", "above_valence_band_eV": null, "below_conduction_band_eV": null}]}, "structure": {"cell": {"a": 4.409, "c": 6.319}, "sites": [["Mg", "1a", 0, 0, 0], ["Zn", "1c", 0.5, 0.5, 0.5], ["Te", "2g", 0, 0.5, 0.2651]], "relaxed_in": "r²SCAN+rVV10", "starting_structure": "a calculated one, made by putting other elements into a structure from the Materials Project or the Crystallography Open Database and relaxing it with the learned potential PET-OMat"}, "ground_state": {"method": "r²SCAN+rVV10", "program": "our DFT code", "energy_above_hull_meV_per_atom": 21, "magnetic_order": "none"}, "notes_on_the_results": {"notes": ["VASP then ran HSE06 on five of the defect's structures and on the perfect cell, with the atoms held. Those are the states that were stable in r²SCAN or might become so, and the hybrid hasn't tested any other charge. The valence-band top is the perfect cell's highest level, moved by r²SCAN's step from its k-point to the true top, and the gap of 2.5 eV is HSE06's by our DFT code. These values leave out spin–orbit coupling, which narrows the ground state's gap by 0.26 eV.", "A carrier that is widely spread in r²SCAN isn't shown to be localised in the hybrid. In so small a cell its exchange with itself and the size correction then make its level too deep, so that isn't settled.", "As the Fermi level rises through the gap, the defect's charge goes from +2 to +1, then 0. (+2/+1) isn't settled, and came out 2.13 eV above the valence-band top and 0.42 eV below the conduction-band bottom. (+1/0) isn't settled, and came out 2.43 eV above the valence-band top and 0.11 eV below the conduction-band bottom. No negative state was found to be stable in the gap (though the crossing (0/−1) lies only 0.33 eV inside the conduction band).", "Counting from the valence-band top, the study from r²SCAN+rVV10's energies, in the same gap, has (+2/+1) at 2.25 eV; (+1/−2) unsettled at 2.48 eV. Not all of that study's levels are settled.", "At a charge of +2, it has 4 Te at 2.78 Å, 2 Zn at 3.23 Å and 4 Mg at 3.28 Å. At a charge of +1, with one unpaired electron and 63% of the atoms' spin on one Mg and four Zn, it has 4 Te at 2.82 Å, 2 Zn at 3.16 to 3.20 Å and 4 Mg at 3.24 Å. At a charge of 0, it has 4 Te at 2.91 Å, 2 Zn at 3.02 to 3.20 Å and 4 Mg at 3.17 Å.", "HSE06 often makes so wide a gap too narrow, by a few tenths of an eV or, in the widest, by over 2 eV, so levels may lie further from one edge or both than is given, and one just inside the true gap may be missed.", "The remaining notes are on the crystal's structure and ground state.", "Another structure of this formula, one from Alexandria in space group I-42d, lies 6 meV per atom below the crystal."], "on_the_method": {"known_error": "This sort of defect wasn't checked systematically, but donors' levels deeper than 0.1 eV were 0.3 eV from measured ones on average, and anion vacancies' 0.5 eV."}}, "run_times": {"this_property": ["Our DFT code, r²SCAN single point, 2 runs (4 atoms): 5 s (72 k-points) and 7 s (294 k-points) on 4 vCPUs (AMD EPYC).", "Our DFT code, r²SCAN single point with band energies, 2 runs (4 atoms, 72 k-points): 5 s (bands at 10 k-points) and 9 s (bands at 63 k-points) on 4 vCPUs (AMD EPYC).", "Our DFT code, HSE06 single point with band energies (4 atoms, 72 k-points, bands at 2 k-points): 29 s on 16 vCPUs (AMD EPYC).", "Our DFT code, r²SCAN single point with band energies (4 atoms, 245 k-points, bands at 4 k-points): 4 s on 4 vCPUs (Intel Xeon 6975P-C).", "Our DFT code, r²SCAN DFPT Γ-point phonons, permittivity and Born charges with their ground state (4 atoms, 108 k-points, 256-point k-mesh for the density and further k-points of its own for the field's response): 42 s on 4 vCPUs (Intel Xeon 6975P-C).", "pydefect, finite-size charge corrections, 16 runs: 2 to 3 s each on 4 vCPUs, summing to 41 s.", "Its runs, timed or not, include those on the perfect crystal, and the semilocal search for the defect's structures."]}}